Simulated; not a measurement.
{"formula": "Ti3VFe8", "space_group": "R3m", "property": "magnetic moments under pressure", "method": {"name": "r²SCAN, from cells of slightly less and more volume with the shape and atoms relaxed, at 0 K", "program": "dft", "known_error": "In our tests of r²SCAN on three strongly magnetic metals, the net moment's fall with pressure was within 12% of the measured one in two of them, but three times too small in YFe₂, and in 29 crystals whose d ln m/d ln V was 1 or more, another meta-GGA found no magnetic order in half, and typically differed by a factor of two in the rest."}, "notes": ["The remaining notes are on the crystal's structure and ground state.", "r²SCAN puts the magnetic metals Cr, Fe and Co too low in energy beside many of their compounds, so one that has been made can seem unstable, most of all where that element is among its competing phases.", "r²SCAN can give a metal moments that are too large, or that the real one lacks, and can choose the wrong order."], "values": {"log_moment_slope_with_log_volume": 1.23, "hydrostatic_bulk_modulus_GPa": 141}, "structure": {"cell": {"a": 4.812, "c": 23.537}, "sites": [["Ti", "3a", 0, 0, 0], ["Ti", "3a", 0, 0, 0.1253], ["Ti", "3a", 0, 0, 0.501], ["V", "3a", 0, 0, 0.6258], ["Fe", "3a", 0, 0, 0.3129], ["Fe", "3a", 0, 0, 0.8134], ["Fe", "9b", 0.1664, 0.8336, 0.3961], ["Fe", "9b", 0.167, 0.833, 0.8969]], "relaxed_in": "r²SCAN", "starting_structure": "a guess, made by putting other elements into a structure that a learned potential had relaxed, and scaling its cell"}, "ground_state": {"method": "r²SCAN", "program": "dft", "energy_above_hull_meV_per_atom": 47, "magnetic_order": "ferrimagnetic"}, "notes_on_the_results": {"notes": ["With 2% less and more volume (steps of 0.02 in ln V), and the shape and atoms relaxed, in the same magnetic order, the pressure changes by +2.94 and −2.70 GPa, which is a bulk modulus of 141 GPa. Each 1% of volume changes a by 0.34% and c by 0.33%.", "The integral of the spin density's size, which is 2.27 μB per atom, changes by −2.51% when squeezed and by +2.41% when stretched, so d ln m/d ln V is 1.23. The net moment changes by −0.246 and +0.237 μB per formula unit."]}, "run_times": {"this_property": ["r²SCAN relaxation in a fixed cell, 5 runs (12 atoms, 500 k-points, spin-polarised): from 36 s (2 steps) to 80 s (3 steps) on 16 vCPUs (Intel Xeon), summing to 5.1 min."]}}